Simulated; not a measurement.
{"formula": "Au2(SeO3)2(SeO4)", "space_group": "Cmc2_1", "property": "point defect", "of": {"defect": "F on O's site", "site": ["O", "4a", 0, 0.2897, 0.8111]}, "method": {"name": "r²SCAN+rVV10 supercell at one k-point, searched from several starting structures in PBEsol, corrected for its size, and set against HSE06's band edges", "program": "VASP 6.6.1, with our DFT code for the band edges and the permittivity, and pydefect 0.10.1 for the correction", "known_error": "Twenty donors' levels were 0.15 eV from measured ones on average, but the seven deeper than 0.1 eV were 0.4 off and the worst 1.4; formation energies were 0.5 eV off for Schottky and Frenkel pairs, nearly all in halides, and a like calculation of neutral oxygen vacancies was 0.8 eV off."}, "notes": ["The remaining notes are on the crystal's structure and ground state.", "In our tests on compounds of Rh, Ir, Pd, Pt or Au with oxygen or a halogen, the gap in r²SCAN+rVV10 was typically 30 to 50% narrower than HSE06's, which may itself be too wide."], "caution": "Some of these results are doubtful; see the notes after them.", "values": {"host_band_gap_eV": 2.67, "stable_charges": null, "transition_levels": [{"charges": "+1/0", "above_valence_band_eV": null, "below_conduction_band_eV": null}, {"charges": "0/-1", "above_valence_band_eV": null, "below_conduction_band_eV": null}], "formation_energy_with_fermi_level_at_valence_band_top_eV": {"+1": -1.01, "0": null, "-1": 3.46}, "formation_energy_with_fermi_level_in_mid_gap_eV": null, "growth_for_these_energies": {"chemical_potentials_from_elements_at_0_K_eV": {"F": -1.75, "O": 0.0}, "in_equilibrium_with": ["solid Au₂O₃ from the Materials Project", "solid Au₂(Se₂O₅)(SeO₃)₂ from the Materials Project", "solid SeOF₂ from the Materials Project"]}, "unpaired_electrons": {"+1": 0, "0": 1, "-1": 0}}, "structure": {"cell": {"a": 16.738, "b": 6.293, "c": 8.269}, "sites": [["Au", "8b", 0.1597, 0.0324, 0], ["Se", "4a", 0, 0.1351, 0.6558], ["Se", "8b", 0.1605, 0.4587, 0.3785], ["O", "4a", 0, 0.2349, 0.476], ["O", "4a", 0, 0.2897, 0.8111], ["O", "8b", 0.0793, 0.0362, 0.1783], ["O", "8b", 0.1533, 0.3461, 0.0219], ["O", "8b", 0.1698, 0.2776, 0.535], ["O", "8b", 0.2402, 0.0287, 0.8212]], "relaxed_in": "r²SCAN+rVV10", "starting_structure": "a measured one from the Crystallography Open Database"}, "ground_state": {"method": "r²SCAN+rVV10", "program": "our DFT code", "energy_above_hull_meV_per_atom": 8, "magnetic_order": "none"}, "notes_on_the_results": {"notes": ["Charges from +1 to −1 were calculated, in a supercell of 90 atoms whose images lie 10.4 Å apart. There, at one mean-value k-point, away from Γ, VASP relaxed 13 defect structures with PBEsol, and then, with r²SCAN+rVV10, the best at each charge that the defect held. A relaxation stops, often at its first step in the second functional, once it is predicted to gain under 4 meV more in the first or 8 meV in the second, and that gain is counted. One that runs out of steps may have up to 50 meV left. The size correction (after Kumagai and Oba) uses a static permittivity of 4.3 to 8.4 by axis. Of three sites it is on the one that is lowest at a charge of +1, by 0.59 and 0.60 eV in PBEsol. Its other charges were started only there, and on another site its levels may differ. Of the six sites that O has, only three were calculated.", "Aligned by the mean electrostatic potential, HSE06's valence-band top lies 0.86 eV below r²SCAN+rVV10's, and its conduction-band bottom 0.47 eV above r²SCAN+rVV10's, whose gap is 1.34 eV with the supercell's settings. These values leave out spin–orbit coupling, which widens the ground state's gap by 0.08 eV. Unless it is said below, a deep level stays put while those edges move, so its depth changes by that edge's shift.", "The charges' crossing (+1/−1) lies 2.24 eV above the valence-band top.", "At a charge of +1, it has 1 Se at 1.73 Å, where O had 1 Se at 1.61 Å. At a charge of −1, it has 2 Se at 2.04 to 2.47 Å, where O had 1 Se at 1.61 Å, and lies 1.2 Å off the site. At a charge of 0 the defect has the localised electron. 44% of its orbital is on one Au, with 36% in all on four O nearby. The Au's 4 bonds to O, of 1.98 to 2.06 Å, lengthen by between 0.06 and 0.17 Å.", "By these energies the crystal can't form from O₂ at 1000 K and 1 bar (−1.10 eV for O), so, of the growths that its competing phases allow, the one that needs the least of that gas is taken, whether or not it is the best. These energies put the crystal 4 meV per atom above its competing phases of other formulas, which is within the functional's error, so it is taken as level with them, which narrows the chemical potentials' range or fixes them.", "The following capture's numbers are only for information, and aren't settled, since the energy of one of its two charges isn't. At a charge of 0 the defect can capture a hole from the valence-band top, which frees 2.03 eV. The atoms then move, by 2.4 amu^½ Å in mass-weighted distance, and give 0.63 eV to phonons, so the emission peaks at 1.40 eV. Of that relaxation, 0.13 eV is the correction for the cell's size, mostly for the ions' polarisation beyond it. The motion and its forces are only those within the cell. By the forces that set off that motion, the phonons' mean energy is 67 meV, and so the Huang–Rhys factor is 9.4. That makes the band 0.48 eV wide at half its height in the cold, and 0.52 eV at 300 K. The two states' parabolas cross 0.78 eV up, which is the classical barrier to capture without light. Any error in HSE06's gap passes into these energies.", "At a charge of 0 the electron is loosely trapped. In our tests such ones came out up to 1.1 eV deeper than in HSE06, so that charge's energy and levels aren't settled. That charge may be the lowest in mid-gap, so the energy there isn't settled.", "These numbers aren't settled, and are only for information. The charges that came out stable are +1, 0 and −1. With the Fermi level at the valence-band top, the formation energy came out at 1.01 eV at a charge of 0. A localised carrier's energy is from an orbital of the distorted cell without it, and moves with its band edge from r²SCAN to HSE06. Counted from the valence-band top, the runs put the level (+1/0) at 2.03 eV and the level (0/−1) at 2.45 eV. In mid-gap the formation energy came out at 0.32 eV.", "With the Fermi level less than 1.01 eV above the valence-band top its energy is below zero, so it would form until it had pushed the Fermi level back.", "Only the nearest neighbours are listed, so longer bonds may be left out. HSE06 often makes so wide a gap too narrow, by a few tenths of an eV or, in the widest, by over 2 eV, so levels may lie further from one edge or both than is given, and one just inside the true gap may be missed. The edges' error also passes into the formation energies of charged states, and of those with a shallow or localised carrier."]}, "run_times": {"this_property": ["Our DFT code, r²SCAN single point (30 atoms, 24 k-points): 29 s on 4 vCPUs (AMD EPYC).", "Our DFT code, r²SCAN single point (30 atoms, 96 k-points): 18 s on 16 vCPUs (AMD EPYC).", "Our DFT code, r²SCAN single point with band energies (30 atoms, 24 k-points, bands at 49 k-points): 26 s on 16 vCPUs (AMD EPYC).", "Our DFT code, r²SCAN single point with band energies, 2 runs (30 atoms): 30 s (24 k-points, bands at 8 k-points) and 31 s (48 k-points, bands at 4 k-points) on 4 vCPUs.", "Our DFT code, HSE06 single point (30 atoms, 48 k-points): 2.3 min on 32 vCPUs (AMD EPYC).", "Our DFT code, r²SCAN DFPT Γ-point phonons, permittivity and Born charges with their ground state (30 atoms, 48 k-points, further k-points of its own for the field's response): 12 s on one H100 GPU.", "pydefect, finite-size charge corrections, 16 runs: 2 to 4 s each on 4 vCPUs (Intel Xeon), summing to 39 s.", "Its runs, timed or not, include those on the perfect crystal, and any on an element, but not those behind its hull of competing phases."]}}